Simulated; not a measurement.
{"formula": "CaAg2GeSe4", "space_group": "Pmn2_1", "property": "orbital make-up of the electronic states", "method": {"name": "r²SCAN+rVV10, with Löwdin's projections of the states", "program": "our DFT code", "known_error": "In our tests on 61 crystals, our DFT code and VASP agreed within 0.05 eV on a centre and 1 point on a share nine times in ten, but another choice of orbitals often changes a share by 10 to 60% of itself, and typically moves a centre by 0.1 eV, or by 0.3 for an early metal's d and 0.7 for a metal's p."}, "notes": ["Our DFT code projects the states on free atoms' orbitals, made orthogonal by Löwdin's method, and our own script averages over energy, so counts and shares are approximate.", "A shell's centre is the mean energy of the middle 80% of its filled states, over all its element's atoms, and its marks are the means around their 10% and 90% points. Its count includes its share of the bonds, so a formally empty shell has one too.", "Energies are from the valence-band top, and states are counted down to −12 eV, or −17 for Ge 4s, Ge 4p and Se 4p. A shell may have gaps between its marks, so its centre is a mean and needn't be a level. Weight in a distant band can pull a mark far out, and the centre too.", "The shares of the highest filled and the lowest empty state are means over any states that are degenerate with them. Those within 0.3 eV can differ, since a flatter band nearby can outweigh that state.", "The empty d shell of Ca is projected on for the shares, and not for the counts.", "The d shell of Ca is wide enough to take in part of the neighbours' states, so its weight in the filled states can be too high.", "These states are calculated without spin–orbit coupling, which would split Se 4p.", "The remaining notes are on the crystal's structure and ground state.", "r²SCAN+rVV10 puts Cu's and Ag's filled d levels too high, so such a compound's gap is typically 0.6 to 1.1 eV too narrow, and can close."], "caution": "Some of these results are doubtful; see the notes after them.", "values": {"filled_shells": {"Ag 4d": {"electrons_per_atom": 9.8, "centre_eV": -3.2, "lower_mark_eV": -4.2, "upper_mark_eV": -1.4}, "Ge 4s": {"electrons_per_atom": 1.3, "centre_eV": -9.75, "lower_mark_eV": -14.0, "upper_mark_eV": -6.8}, "Ge 4p": {"electrons_per_atom": 2.2, "centre_eV": null, "lower_mark_eV": null, "upper_mark_eV": -2.1}, "Se 4p": {"electrons_per_atom": 4.8, "centre_eV": -2.5, "lower_mark_eV": -4.9, "upper_mark_eV": -0.5}}, "shares_within_0.3_eV_of_the_valence_band_top_percent": {"Se 4p": 71, "Ag 4d": 23, "Ca 3d": 3, "the rest": 3}, "shares_within_0.3_eV_of_the_conduction_band_bottom_percent": {"Se 4p": 27, "Ge 4s": 16, "Ca 3d": 4, "Ag 4d": 1, "the rest": 52}, "shares_of_the_highest_filled_state_percent": {"Se 4p": 72, "Ag 4d": 21, "Ca 3d": 4, "the rest": 3}, "shares_of_the_lowest_empty_state_percent": {"Se 4p": 20, "Ge 4s": 15, "Ca 3d": 1, "Ag 4d": 1, "the rest": 64}}, "structure": {"cell": {"a": 8.954, "b": 7.147, "c": 6.725}, "sites": [["Ag", "4b", 0.2394, 0.2105, 0], ["Ca", "2a", 0, 0.3252, 0.442], ["Ge", "2a", 0, 0.6926, 0.988], ["Se", "2a", 0, 0.3779, 0.8753], ["Se", "2a", 0, 0.7106, 0.3391], ["Se", "4b", 0.215, 0.8502, 0.8775]], "relaxed_in": "r²SCAN+rVV10", "starting_structure": "a calculated one from the Alexandria database"}, "ground_state": {"method": "r²SCAN+rVV10", "program": "our DFT code", "energy_above_hull_meV_per_atom": 79, "magnetic_order": "none"}, "notes_on_the_results": {"notes": ["Part of Ge 4p lies far down, among the s bands, which pull its lower mark down to −12.8 eV, and can pull its centre too, which comes out at −5.77 eV, so neither is given as a value.", "The rest of the states lies in shells that aren't named, such as most elements' outer s, or in no orbital, as between the atoms. At the conduction-band bottom it is so large that the named shells are a poor description. Most metals' empty p shells aren't projected on, so their neighbours' counts and shares take in part of that weight."]}, "run_times": {"this_property": ["Our DFT code, r²SCAN+rVV10 single point with density of states, 2 runs (16 atoms, 48 k-points, 504-point k-mesh for the density of states): 88 s to 2.0 min each on 16 vCPUs (Intel Xeon).", "Of these, the runs added for the analysis of the shells (methods run: r²SCAN+rVV10) used 32 vCPU-minutes.", "Of these, the runs added for the analysis of the band edges (methods run: r²SCAN+rVV10) used 23 vCPU-minutes.", "A calculation may also rest on runs that weren't added for it."]}}